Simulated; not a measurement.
{"formula": "Ba2VCl6", "space_group": "P2_1/c", "property": "magnetic ground state among collinear orders", "method": {"name": "r²SCAN+U+rVV10 (U = 1 eV on V)", "program": "dft", "known_error": "On oxides and halides with a U in our tests, it told rightly whether a magnet has a net moment or is an antiferromagnet in 158 of 184, missed measured ordered moments by 0.3 μB on average, and gave an order to 10 of 11 that really have none. Its competing phases and elements may have used any of our builds. Put on one zero, their energies agreed within 0.13 meV per atom in nine of ten, but about one magnetic run in fifty ended in another state."}, "notes": ["The moments are spins alone, and a site's is that within a sphere whose radius is about 0.4 of its atom's shortest bond.", "In our tests on five chlorides and bromides, the gap in r²SCAN with a U was up to 1.5 eV too narrow."], "caution": "Some of these results are doubtful; see the notes after them.", "values": {"magnetic_order": "antiferromagnetic", "kind_of_order_is_decided_in_this_method": false, "net_moment_μB_per_formula_unit": 0.0, "site_moments_μB": {"V": [2.47, -2.47]}, "list_of_orders": [{"order": "the ground state's order (spins opposed in none of the V–V pairs at 6.51 Å and all at 6.92 Å)", "energy_meV_per_magnetic_atom": -0.3}, {"order": "spins opposed in none of the V–V pairs at 6.51 Å and half at 6.92 Å", "energy_meV_per_magnetic_atom": -0.2}, {"order": "spins opposed in all of the V–V pairs at 6.51 Å and none at 6.92 Å", "energy_meV_per_magnetic_atom": -0.1}, {"order": "spins opposed in all of the V–V pairs at 6.51 Å and half at 6.92 Å", "energy_meV_per_magnetic_atom": -0.1}, {"order": "parallel spins", "energy_meV_per_magnetic_atom": 0}]}, "structure": {"cell": {"a": 6.508, "b": 7.826, "c": 11.426, "beta": 122.95}, "sites": [["Ba", "4e", 0.2859, 0.1003, 0.7418], ["V", "2a", 0, 0, 0], ["Cl", "4e", 0.1706, 0.0179, 0.2534], ["Cl", "4e", 0.2066, 0.7132, 0.0455], ["Cl", "4e", 0.3614, 0.1656, 0.0417]], "relaxed_in": "r²SCAN+U+rVV10 (U = 1 eV on V)", "starting_structure": "a calculated one from the Alexandria database"}, "ground_state": {"method": "r²SCAN+U+rVV10", "program": "dft", "energy_above_hull_meV_per_atom": 3}, "notes_on_the_results": {"notes": ["By their coarse meshes of k-points, the list's energies can be several meV off.", "The lowest orders that were compared lie within 1 meV per magnetic atom of each other, so in this method the crystal would order only below about 10 K, if at all, unless other pairs of spins couple more strongly.", "The magnetic order is undecided, since the lowest states are too close to rank with confidence. One of them has a net moment of 3.0 μB per formula unit, and the values are for another. Spins are parallel out to 6.51 Å, and opposed in all of the V–V pairs at 6.92 Å and in all at 7.06 Å. The spins form alternating (001) layers, 4.8 Å apart. With its spins parallel, the net moment is 3.00 μB per formula unit, which counts the spin outside the spheres too.", "This is the lowest state found from seven collinear starts. The list's distances and energies, per V, are from rougher runs with fewer k-points, on the structure relaxed from parallel spins. With the full k-points, and relaxed only where that promised a gain, this state lies 0.3 meV per V below parallel spins. Relaxing this order promised next to no gain, so its structure is the one to which the parallel start relaxed. The gap depends on the order: in r²SCAN+U+rVV10 and on the same k-points, another state, with a net moment of 3.0 μB per formula unit, has a gap that is 0.12 eV narrower. The list leaves out further states, from 0.0 up."]}}